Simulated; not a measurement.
{"formula": "C6H15F4NS", "space_group": "P-1", "property": "band gap", "method": {"name": "HSE06, without phonons or spin–orbit coupling, but for the values that name the coupling", "program": "dft", "known_error": "In our tests on crystals of molecules or rare-gas atoms, HSE06's gap was 2 to 4.6 eV narrower than our G₀W₀'s and 3.8 narrower than one measured band gap, though 0.3 above one edge of absorption."}, "notes": ["HSE06's band edges were sought on its k-mesh, at points where the ground state's bands lie at or near their edges, and where its own levels pointed to a narrower gap. So a place that symmetry doesn't fix is usually taken from those bands, and is only rough.", "Coordinates of k are in the reciprocal axes of the conventional cell."], "structure": {"cell": {"a": 6.714, "b": 7.556, "c": 9.497, "alpha": 72.99, "beta": 80.6, "gamma": 72.95}, "sites": [["C", "2i", 0.0468, 0.4317, 0.2673], ["C", "2i", 0.1108, 0.1475, 0.7323], ["C", "2i", 0.1642, 0.4676, 0.6684], ["C", "2i", 0.1809, 0.935, 0.8077], ["C", "2i", 0.2734, 0.2358, 0.9043], ["C", "2i", 0.3899, 0.3638, 0.9336], ["H", "2i", 0.0485, 0.7949, 0.2235], ["H", "2i", 0.0423, 0.4319, 0.1529], ["H", "2i", 0.0891, 0.2826, 0.3316], ["H", "2i", 0.0758, 0.8659, 0.781], ["H", "2i", 0.1061, 0.1683, 0.614], ["H", "2i", 0.118, 0.2556, 0.9653], ["H", "2i", 0.1723, 0.4939, 0.272], ["H", "2i", 0.1558, 0.4705, 0.554], ["H", "2i", 0.1711, 0.907, 0.9278], ["H", "2i", 0.2807, 0.5426, 0.6669], ["H", "2i", 0.3058, 0.5153, 0.9041], ["H", "2i", 0.3395, 0.8685, 0.769], ["H", "2i", 0.3562, 0.0867, 0.9466], ["H", "2i", 0.4086, 0.3219, 0.0517], ["H", "2i", 0.4551, 0.6524, 0.1253], ["N", "2i", 0.2459, 0.2638, 0.7472], ["S", "2i", 0.4491, 0.8643, 0.3784], ["F", "2i", 0.2206, 0.9278, 0.47], ["F", "2i", 0.3303, 0.9713, 0.2156], ["F", "2i", 0.3931, 0.6758, 0.3747], ["F", "2i", 0.4479, 0.2665, 0.4572]], "relaxed_in": "r²SCAN+rVV10", "starting_structure": "a measured one from the Crystallography Open Database"}, "values": {"band_gap_eV": 5.25, "gap_type": "indirect", "valence_top_at": "zone-boundary point k = (0, 0, 0.5)", "conduction_bottom_at": "near k = (0.27, 0.53, 0.38)", "least_direct_gap_eV": 5.29, "least_direct_gap_at": "near k = (0.19, 0.51, 0.22)", "band_gap_with_spin_orbit_eV": 5.25}, "ground_state": {"method": "r²SCAN+rVV10", "program": "dft", "energy_above_hull_meV_per_atom": 220, "band_gap_eV": 4.24, "magnetic_order": "none"}, "notes_on_the_results": {"notes": ["Spin–orbit coupling doesn't change the gap in r²SCAN on this structure, and so is taken not to change HSE06's.", "The remaining notes are on the crystal's structure and ground state.", "Its volume ends 8% smaller than in the measured structure from which it began. The calculation leaves out thermal and zero-point expansion."]}, "run_times": {"this_property": ["HSE06 single point with band energies (54 atoms, 18 k-points, bands at 8 k-points): 25 s on 16 vCPUs (AMD EPYC).", "r²SCAN single point, 2 runs (54 atoms): 7 s (24 k-points) and 13 s (100 k-points) on 16 vCPUs (AMD EPYC).", "r²SCAN single point with band energies, 3 runs (54 atoms, 24 k-points): from 10 s (bands at 37 k-points) to 15 s (bands at 93 k-points) on 16 vCPUs (AMD EPYC), summing to 36 s.", "r²SCAN+SOC single point with band energies (54 atoms, 24 k-points, with a search for the band edges over many further k-points): 17 s on 16 vCPUs (Intel Xeon).", "Together these used 26 vCPU-minutes.", "Of these, the runs added for a study of the band edges with spin–orbit coupling (methods run: r²SCAN, r²SCAN+SOC) used 19 vCPU-minutes.", "A calculation may also rest on runs that weren't added for it."]}}